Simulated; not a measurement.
{"formula": "Sr2Zn3Ga", "space_group": "Cm", "property": "relaxed structure and formation energy", "method": {"name": "r²SCAN", "program": "dft", "known_error": "On alloys and other crystals with few anions or none in our tests, it missed measured formation enthalpies by 0.05 eV per atom and volumes by 1.5% on average. Its competing phases and elements may have used any of our builds. Put on one zero, their energies agreed within 0.13 meV per atom in nine of ten, but about one magnetic run in fifty ended in another state."}, "notes": ["A learned potential took the relaxation's first steps, and DFT finished it. No distortion of lower symmetry was looked for, except any that an order of spins or orbitals brings, so the crystal may be unstable against one.", "The hull is built from a list of measured and predicted phases of these elements, in the same method. Most of those were relaxed by a learned potential and then loosely by DFT, which in a few left the potential's cell as it was.", "The states at the Fermi level are averaged over about 0.1 eV.", "A label such as Sr1 counts that element's sites, in the structure's order.", "The formation energy is relative to fcc Sr (ferromagnetic in r²SCAN, unlike the real metal; the moments lower that metal by about 8 meV per Sr atom), hcp Zn and α-Ga.", "Our list of phases has no other structure of this formula, so none was compared."], "values": {"formation_energy_eV_per_atom": -0.337, "energy_above_hull_meV_per_atom": 0, "cohesive_energy_eV_per_atom": 2.14, "band_gap_eV": 0.0, "states_at_fermi_level_per_eV_per_atom": 0.44, "unenhanced_sommerfeld_coefficient_mJ_per_K2_per_mol_of_atoms": 1.03, "density_g_per_cm3": 5.17, "volume_Å3_per_atom": 23.61, "magnetic_order": "none", "dimensions_of_bonding": 3, "is_polar": true, "nearest_neighbours_Å": {"Zn–Ga": 2.66, "Zn–Zn": 2.68, "Sr–Zn": 3.17}, "neighbours": {"Sr1": "9 Zn at 3.23 to 3.51 Å, 3 Ga (1 at 3.31 and 2 at 3.49 Å) and 4 Sr (1 at 3.89, 2 at 3.98 and 1 at 4.02 Å)", "Sr2": "9 Zn at 3.17 to 3.43 Å, 3 Ga (2 at 3.22 and 1 at 3.34 Å) and 4 Sr (1 at 3.89, 2 at 3.98 and 1 at 4.02 Å)", "Zn1": "3 Zn (2 at 2.68 and 1 at 2.85 Å), 1 Ga at 2.89 Å and 6 Sr at 3.17 to 3.51 Å", "Zn2": "1 Ga at 2.67 Å, 3 Zn (2 at 2.68 and 1 at 3.10 Å) and 6 Sr at 3.24 to 3.42 Å", "Zn3": "2 Ga at 2.66 Å, 2 Zn at 2.85 and 3.10 Å and 6 Sr at 3.23 to 3.43 Å", "Ga": "4 Zn (2 at 2.66, 1 at 2.67 and 1 at 2.89 Å) and 6 Sr at 3.22 to 3.49 Å"}, "lowest_mixture_of_other_formulas": [{"formula": "SrZn2", "space_group": "Imma", "share_of_atoms": 0.5, "formation_energy_eV_per_atom": -0.246, "structure_is_from": "the Materials Project"}, {"formula": "SrZnGa", "space_group": "Imm2", "share_of_atoms": 0.5, "formation_energy_eV_per_atom": -0.426, "structure_is_from": "OQMD"}], "energy_above_that_mixture_meV_per_atom": -1}, "structure": {"cell": {"a": 11.004, "b": 4.623, "c": 7.78, "beta": 134.29}, "sites": [["Sr", "2a", 0, 0, 0], ["Sr", "2a", 0.0883, 0, 0.5959], ["Zn", "2a", 0.3736, 0, 0.56], ["Zn", "2a", 0.7028, 0, 0.4072], ["Zn", "2a", 0.7144, 0, 0.0203], ["Ga", "2a", 0.3801, 0, 0.1949]], "relaxed_in": "r²SCAN", "before_relaxation": {"source": "a calculated one from the Alexandria database", "space_group": "Cm", "cell": {"a": 11.107, "b": 4.681, "c": 7.813, "beta": 134.17}, "sites": [["Sr", "2a", 0, 0, 0], ["Sr", "2a", 0.089, 0, 0.5958], ["Zn", "2a", 0.3754, 0, 0.5621], ["Zn", "2a", 0.7031, 0, 0.4056], ["Zn", "2a", 0.7129, 0, 0.0194], ["Ga", "2a", 0.3804, 0, 0.1946]]}}, "notes_on_the_results": {"notes": ["No lower state came from starting with parallel or opposed spins."]}, "run_times": {"relaxation_and_ground_state": ["The learned potential PET-MAD, first guess at the structure, which DFT may not use (6 atoms): 12 s on 4 vCPUs (AMD EPYC).", "r²SCAN single point, 9 runs (6 atoms): from 13 s (72 k-points, spin-polarised) to 31 s (672 k-points) on 4 vCPUs (AMD EPYC), summing to 3.2 min.", "r²SCAN single point, 2 runs (12 atoms, 128 k-points, spin-polarised, light settings): 11 to 14 s each on 16 vCPUs (AMD EPYC).", "r²SCAN relaxation (6 atoms, 288 k-points, 6 steps): 13 s on 16 vCPUs (AMD EPYC).", "r²SCAN single point with band energies (6 atoms, 320 k-points, bands at 390 k-points): 16 s on 16 vCPUs (AMD EPYC).", "Together these used 28 vCPU-minutes."]}}